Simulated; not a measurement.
{"formula": "BaCd2As2", "space_group": "P-3m1", "property": "surface energy and band edges", "of": {"face": "(1 0 -1 1)", "termination": "Cd, with As at 0.79 Å beneath it as cut"}, "method": {"name": "r²SCAN+rVV10 on a slab, with HSE06 for the band edges that are marked so", "program": "dft", "known_error": "In our tests on ten faces, ionisation energies were on average 0.4 eV off in HSE06 and 0.8 in r²SCAN, and up to 1.1 and 1.7 too low (MgO), and seven faces' affinities 0.3 and 0.4 eV off on average, and up to 0.9 and 1.2; the surface energy is untested."}, "notes": ["The slab is bare and stoichiometric. A learned potential (PET-OMat) chose its cut and starting positions, from which r²SCAN+rVV10 relaxed it, with its middle held. A reconstruction may have been missed."], "caution": "The crystal's structure or ground state is in some doubt; see the notes after the results.", "values": {"surface_energy_J_per_m2": 0.53, "ionisation_energy_eV": 3.81, "electron_affinity_eV": 3.07, "ionisation_energy_hse06_eV": 3.89, "electron_affinity_hse06_eV": 2.91, "gap_at_face_eV": 0.74, "tensile_surface_stress_averaged_over_directions_N_per_m": 0.2, "outer_atoms_move_out_from_slab_middle_A": {"Cd": -0.61}}, "structure": {"cell": {"a": 4.521, "c": 7.688}, "sites": [["Ba", "1a", 0, 0, 0], ["Cd", "2d", "1/3", "2/3", 0.3708], ["As", "2d", "1/3", "2/3", 0.7367]], "relaxed_in": "r²SCAN+rVV10", "starting_structure": "a calculated one from the Materials Project", "slab": {"atoms": 30, "thickness_A": 20.9, "surface_cell": {"a": 4.52, "b": 8.92, "gamma": 75.3}}}, "ground_state": {"method": "r²SCAN+rVV10", "program": "dft", "energy_above_hull_meV_per_atom": 0, "magnetic_order": "none"}, "notes_on_the_results": {"notes": ["The cut breaks 5.1 Ba–As (3.30 Å) and 5.1 Cd–As (2.74 Å) bonds per nm², besides 2.6 Cd–Cd (3.28 Å) contacts, for the two new faces together.", "The remaining notes are on the crystal's structure and ground state.", "Learned potentials relaxed some other structures of this formula and put them higher, and DFT didn't calculate them, so one may still be lower.", "At its size, the gap in r²SCAN+rVV10 is typically 20 to 40% too narrow, by our tests, and can be under half the real one."]}, "run_times": {"this_property": ["The learned potential PET-OMat, first guess at the structure, which DFT may not use (5 atoms): 7 s on 4 vCPUs (AMD EPYC).", "The learned potential PET-OMat, screening and relaxations of candidate slabs, 3 runs (at most 128 atoms): from 30 s (1 face) to 2.1 min (12 faces) on 16 vCPUs (Intel Xeon), summing to 3.3 min.", "r²SCAN+rVV10 relaxation in a fixed cell, 7 runs (cell with vacuum): from 15 s (15 atoms, 25 k-points, 2 steps) to 92 s (80 atoms, 9 k-points, 5 steps) on 16 vCPUs (Intel Xeon), summing to 6.8 min.", "r²SCAN+rVV10 relaxation in a fixed cell (10 atoms, 25 k-points, cell with vacuum, 4 steps): 14 s on 4 vCPUs (Intel Xeon).", "r²SCAN+rVV10 single point, 9 runs: from 16 s (30 atoms, 8 k-points, cell with vacuum) to 3.4 min (80 atoms, 12 k-points, cell with vacuum) on 16 vCPUs (Intel Xeon), summing to 10 min.", "r²SCAN+rVV10 single point, 7 runs: from 5 s (5 atoms, 245 k-points) to 41 s (5 atoms, 273 k-points) on 4 vCPUs (Intel Xeon), summing to 2.8 min.", "r²SCAN+rVV10 single point with band energies, 4 runs (cell with vacuum): from 18 s (15 atoms, 49 k-points, bands at 12 k-points) to 6.7 min (80 atoms, 12 k-points, bands at 12 k-points) on 16 vCPUs (Intel Xeon), summing to 8.8 min.", "r²SCAN+rVV10 single point with band energies, 2 runs (5 atoms, bands at 1 k-point): 7 s (144 k-points) and 8 s (196 k-points) on 4 vCPUs (Intel Xeon).", "HSE06 single point with band energies (5 atoms, 144 k-points, bands at 2 k-points): 22 s on 16 vCPUs (AMD EPYC).", "HSE06 single point, 4 runs (cell with vacuum): from 25 s (10 atoms, 16 k-points) to 3.5 min (60 atoms, 4 k-points) on 16 vCPUs (Intel Xeon), summing to 8.5 min.", "Together these used 10 vCPU-hours.", "These runs were for 4 cuts of its faces together."]}}